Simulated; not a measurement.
{"formula": "SrCu5P2", "space_group": "Immm", "property": "plasma frequency and Fermi velocity", "method": {"name": "r²SCAN", "program": "The DFT code and BoltzTraP2 26.3.1", "known_error": "In our tests on 28 metals, its plasma frequencies missed the measured ones by 13% in the median and were mostly too high, most of all in the magnets Fe and FeSn, at 1.7 and 2.6 times the measured."}, "notes": ["BoltzTraP2 interpolated the bands from 268 irreducible k-points. The sums over the Fermi surface are at 300 K, without spin–orbit coupling. The plasma frequency is Drude's, unscreened. All electrons are taken to have one mean free path λ, which isn't calculated. Correlations that make electrons heavier are left out."], "values": {"plasma_frequency_eV": 4.55, "rms_fermi_velocity_1e5_m_per_s": 6.39, "resistivity_times_mean_free_path_1e-16_ohm_m2": 15.6, "lowest_plasma_frequency_eV": 4.3, "highest_plasma_frequency_eV": 4.95, "resistivity_times_mean_free_path_along_best_axis_1e-16_ohm_m2": 13.7, "resistivity_times_mean_free_path_along_worst_axis_1e-16_ohm_m2": 16.9}, "structure": {"cell": {"a": 3.942, "b": 6.665, "c": 9.112}, "sites": [["Sr", "2a", 0, 0, 0], ["Cu", "2d", 0.5, 0, 0.5], ["Cu", "8l", 0, 0.181, 0.349], ["P", "4j", 0.5, 0, 0.253]], "relaxed_in": "r²SCAN", "starting_structure": "a calculated one from the Alexandria database"}, "ground_state": {"method": "r²SCAN", "program": "dft", "energy_above_hull_meV_per_atom": 57, "magnetic_order": "none"}, "notes_on_the_results": {"notes": ["The plasma frequency is 4.95 eV along a, 4.37 along c and 4.30 along b, with a root mean square of 4.55. On their own k-mesh, these sums have 0.29 states per eV and atom at the Fermi level.", "The resistivity times λ is 13.7 × 10⁻¹⁶ Ω m² along a, 16.6 along c and 16.9 along b, with a harmonic mean of 15.6."]}, "run_times": {"this_property": ["r²SCAN single point with band energies (8 atoms, 360 k-points, bands at 114 k-points): 17 s on 4 vCPUs (AMD EPYC).", "r²SCAN single point with band energies, 2 runs (8 atoms, 360 k-points): 11 s (bands at 268 k-points) and 15 s (bands at 320 k-points) on 16 vCPUs (AMD EPYC).", "BoltzTraP2, band interpolation and Boltzmann transport, 2 runs (8 atoms, 4 bands): 7 s (114 irreducible k-points) and 7 s (268 irreducible k-points) on 4 vCPUs (AMD EPYC).", "Together these used 9.0 vCPU-minutes."]}}